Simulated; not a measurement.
{"formula": "CeSe2S", "space_group": "P2_1/m", "property": "electric field gradients and quadrupole couplings", "method": {"name": "r²SCAN+rVV10", "program": "dft", "known_error": "In our tests on 74 crystals, 83 quadrupole couplings of various elements lay typically 10% from the measured ones, and within 25% four times in five, though small ones can be far off."}, "notes": ["The gradients are for atoms at rest. Vzz is the tensor's principal value of largest size. A coupling is the size of eQVzz/h, for the isotope's tabulated quadrupole moment Q (Stone, IAEA, INDC(NDS)-0833, 2021). A site's number counts its element's sites in the structure's order.", "Spin–orbit coupling is left out, which can move the gradients at and beside Ce. In our tests it moved some heavy elements' by next to nothing, and Bi's in Bi₂Se₃ by over half.", "The remaining notes are on the crystal's structure and ground state.", "r²SCAN leaves the 4f electron of trivalent Ce at the Fermi level, which can make an insulator a metal. A partly filled 4f shell has several states in r²SCAN, and a calculation can end in one that is up to 0.1 eV per atom above the lowest."], "caution": "Some of these results are doubtful; see the notes after them.", "structure": {"cell": {"a": 5.504, "b": 4.096, "c": 9.356, "beta": 97.28}, "sites": [["Ce", "2e", 0.2187, 0.25, 0.3551], ["Se", "2e", 0.0466, 0.25, 0.8238], ["Se", "2e", 0.6293, 0.25, 0.8443], ["S", "2e", 0.735, 0.25, 0.4419]], "relaxed_in": "r²SCAN+rVV10", "starting_structure": "a guess, made by putting other elements into another crystal's structure, and relaxing or resizing it with learned potentials"}, "values": {"sites": {"Ce": {"Vzz_1e21_V_per_m2": null}, "Se1": {"Vzz_1e21_V_per_m2": 48.1, "asymmetry": 0.0}, "Se2": {"Vzz_1e21_V_per_m2": 49.3, "asymmetry": 0.01}, "S": {"Vzz_1e21_V_per_m2": -0.85, "asymmetry": 0.93, "Vzz_axis": "along b", "isotope": "33S", "quadrupole_coupling_size_MHz": 1.43, "highest_NQR_line_MHz": 0.811}}}, "ground_state": {"method": "r²SCAN+rVV10", "program": "dft", "energy_above_hull_meV_per_atom": 12, "magnetic_order": "none"}, "notes_on_the_results": {"notes": ["In 10²¹ V/m², Vzz comes out as +7.18 (asymmetry 0.23) at Ce. That isn't given as a value, since the f shell may be partly filled, and this calculation can't be relied on for which of its orbitals are filled.", "By Löwdin's projections, S's p orbital along the axis of Vzz holds 1.54 electrons, and the two across it 1.52 each on average. These counts move charge from anions to cations, so they compare only between sites with like neighbours, and to about 0.03 electron. In our tests an imbalance of under 0.2 electron followed the gradient poorly.", "Where the asymmetry is near 1, Vzz's sign and axis say little.", "The remaining notes are on the crystal's structure and ground state.", "Another structure of this formula, one from Alexandria in space group Cmcm, lies 11 meV per atom below the crystal.", "At its size, the gap in r²SCAN+rVV10 is typically 20 to 40% too narrow, by our tests, and can be under half the real one.", "Its Ce comes out tetravalent, with no moment, which is doubtful in a compound without N, O, F or Cl: in our tests Ce was trivalent in all 30 such compounds that had a gap and a measured structure, though most of their formulas ask for that. So the real crystal, if it exists, may have moments on Ce, and then a narrower gap or none, whatever the method's usual error."]}, "run_times": {"this_property": ["r²SCAN+rVV10 single point with electric field gradients (8 atoms, 180 k-points): 79 s on 4 vCPUs (Intel Xeon).", "r²SCAN+rVV10 single point (8 atoms, 180 k-points): 1.8 min on 4 vCPUs (Intel Xeon).", "Together these used 12 vCPU-minutes."]}}